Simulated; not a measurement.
{"formula": "Ca2SiO4", "space_group": "I4/mmm", "property": "point defect", "of": {"defect": "Li on Ca's site"}, "method": {"name": "r²SCAN supercell at one k-point, searched from several starting structures in PBEsol, corrected for its size, and set against HSE06's band edges", "program": "VASP 6.6.1, with our DFT code for the band edges and the permittivity, and pydefect 0.10.1 for the correction", "known_error": "Twenty-four acceptors' levels were 0.26 eV from measured ones on average, and mostly too deep, and localised holes were up to 0.8 eV too deep; formation energies were 0.5 eV off for Schottky and Frenkel pairs, nearly all in halides, and a like calculation of neutral oxygen vacancies was 0.8 eV off."}, "notes": ["Charges from +1 to −1 were calculated, in a supercell of 63 atoms whose images lie 9.5 Å apart. There, at one mean-value k-point, away from Γ, VASP relaxed ten defect structures with PBEsol, and then, with r²SCAN, the best at each charge that the defect held. A relaxation stops, often at its first step in the second functional, once it is predicted to gain under 4 meV more in the first or 8 meV in the second, and that gain is counted. One that runs out of steps may have up to 50 meV left. The size correction (after Kumagai and Oba) uses a static permittivity of 11.7 to 16.3 by axis.", "The remaining notes are on the crystal's structure and ground state.", "The gap in r²SCAN is typically 20 to 30% too narrow, by our tests."], "caution": "Some of these results are doubtful; see the notes after them.", "values": {"host_band_gap_eV": 6.13, "stable_charges": [0, -1], "further_charges_may_be_stable": true, "transition_levels": [{"charges": "0/-1", "above_valence_band_eV": 0.93, "below_conduction_band_eV": 5.2, "kind": "hole localised at the defect"}], "formation_energy_with_fermi_level_at_valence_band_top_eV": {"+1": 2.58, "0": 2.06, "-1": 2.99}, "formation_energy_with_fermi_level_in_mid_gap_eV": -0.08, "growth_for_these_energies": {"favours_the_defect": "most", "chemical_potentials_from_elements_at_0_K_eV": {"Li": -2.76, "Ca": -5.36}, "in_equilibrium_with": ["the phases into which the crystal would decompose, in its place", "O₂ gas at 1000 K and 1 bar", "solid Ca₃SiO₅ from the Materials Project", "solid Li₂CaSiO₄ from the Materials Project"]}, "unpaired_electrons": {"0": 1, "-1": 0}, "capture_of_a_carrier": {"charge_before": 0, "captures": "electron", "zero_phonon_line_eV": 5.2, "relaxation_energy_eV": 1.15, "mean_phonon_energy_meV": 72, "huang_rhys_factor": 15.9, "classical_barrier_to_nonradiative_capture_eV": 3.58, "emission_peak_if_radiative_eV": 4.05, "emission_width_at_300_K_eV": 0.72}}, "structure": {"cell": {"a": 3.567, "c": 11.637}, "sites": [["Ca", "4e", 0, 0, 0.3538], ["Si", "2a", 0, 0, 0], ["O", "4c", 0, 0.5, 0], ["O", "4e", 0, 0, 0.1553]], "relaxed_in": "r²SCAN", "starting_structure": "a calculated one from the Materials Project"}, "ground_state": {"method": "r²SCAN", "program": "our DFT code", "energy_above_hull_meV_per_atom": 153, "magnetic_order": "none"}, "notes_on_the_results": {"notes": ["Aligned by the mean electrostatic potential, HSE06's valence-band top lies 0.80 eV below r²SCAN's, and its conduction-band bottom 0.41 eV above r²SCAN's, whose gap is 4.92 eV with the supercell's settings. Unless it is said below, a deep level stays put while those edges move, so its depth changes by that edge's shift.", "At the level (0/−1) the hole is localised on a pair of O that were 2.51 Å apart. Its energy is taken from the orbital that it empties, in the distorted cell with that orbital filled, since r²SCAN would spread it out, and moves with the valence-band top from r²SCAN to HSE06. It isn't known whether the defect can turn positive, since no starting structure put a second hole into the first one's distortion.", "At a charge of −1, it has 6 O at 2.16 to 2.61 Å, where Ca had 9 O at 2.31 to 2.52 Å (of which 3 O are now 2.82 to 2.87 Å away), and lies 0.4 Å off the site. At a charge of 0 the defect has the localised hole. It is shared by two O, which close from 2.51 to 2.30 Å and hold 43% and 35% of its orbital.", "At a charge of +1 it or the atoms near it can rearrange, but the best such structure that was found misses being stable by 0.52 eV where it comes nearest: it has 8 O at 2.09 to 2.68 Å, where Ca had 9 O at 2.31 to 2.52 Å (of which 1 O is now 3.11 Å away), and lies 0.5 Å off the site, and one O atom has moved 0.7 Å off its site, and two O have formed a bond of 1.57 Å.", "These energies put the crystal 129 meV per atom above its competing phases of other formulas, so it is taken as level with them, which narrows the chemical potentials' range or fixes them.", "At a charge of 0 the defect can capture an electron from the conduction-band bottom, which frees 5.20 eV. The atoms then move, by 1.5 amu^½ Å in mass-weighted distance, and give 1.15 eV to phonons, so the emission peaks at 4.05 eV. Of that relaxation, 0.45 eV is the correction for the cell's size, mostly for the ions' polarisation beyond it. The motion and its forces are only those within the cell. By the forces that set off that motion, the phonons' mean energy is 72 meV, and so the Huang–Rhys factor is 16. That makes the band 0.68 eV wide at half its height in the cold, and 0.72 eV at 300 K. The two states' parabolas cross 3.6 eV up, which is the classical barrier to capture without light. Any error in HSE06's gap passes into these energies. Stiff modes rule the phonons' mean energy, so the Huang–Rhys factor is a lower bound. In our tests in GaN, this method's emission peaks were 0.15 to 0.9 eV too low.", "By this method a hole also traps itself in the perfect crystal, by 0.42 eV, so no more than the rest of its depth binds it to the defect.", "O₂ is taken as no richer than at 1000 K and 1 bar, and all else is at 0 K. With the Fermi level less than 3.14 eV below the conduction-band bottom its energy is below zero, so it would form until it had pushed the Fermi level back. No growth is in equilibrium with so unstable a crystal. Its own atoms' chemical potentials are on average 0.13 eV higher than those that are used, and one element's may be many times that, which would shift the formation energies, but not the levels.", "Only the nearest neighbours are listed, so longer bonds may be left out. HSE06 often makes so wide a gap too narrow, by a few tenths of an eV or, in the widest, by over 2 eV, so levels may lie further from one edge or both than is given, and one just inside the true gap may be missed. The edges' error also passes into the formation energies of charged states, and of those with a shallow or localised carrier.", "The remaining notes are on the crystal's structure and ground state.", "The crystal lies 153 meV per atom above another structure of this formula, a measured one (COD 9014595) in space group Pnma."]}, "run_times": {"this_property": ["Our DFT code, r²SCAN single point (7 atoms, 147 k-points): 5 s on 4 vCPUs (AMD EPYC).", "Our DFT code, HSE06 single point with band energies (7 atoms, 64 k-points, bands at 2 k-points): 86 s on 16 vCPUs (AMD EPYC).", "Our DFT code, r²SCAN single point with band energies (7 atoms, 243 k-points, bands at 4 k-points): 5 s on 4 vCPUs (AMD EPYC).", "Our DFT code, r²SCAN DFPT Γ-point phonons, permittivity and Born charges with their ground state (7 atoms, 147 k-points, further k-points of its own for the field's response): 17 s on 4 vCPUs (AMD EPYC).", "pydefect, finite-size charge corrections, 25 runs: 2 to 3 s each on 4 vCPUs, summing to 54 s.", "Its runs, timed or not, include those on the perfect crystal, and any on an element, but not those behind its hull of competing phases."]}}